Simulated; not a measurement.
{"formula": "K3LaBi2Te6", "space_group": "C2/m", "property": "orbital make-up of the electronic states", "method": {"name": "r²SCAN+rVV10, with Löwdin's projections of the states", "program": "our DFT code", "known_error": "In our tests on 61 crystals, our DFT code and VASP agreed within 0.05 eV on a centre and 1 point on a share nine times in ten, but another choice of orbitals often changes a share by 10 to 60% of itself, and typically moves a centre by 0.1 eV, or by 0.3 for an early metal's d and 0.7 for a metal's p."}, "notes": ["Our DFT code projects the states on free atoms' orbitals, made orthogonal by Löwdin's method, and our own script averages over energy, so counts and shares are approximate.", "A shell's centre is the mean energy of the middle 80% of its filled states, over all its element's atoms, and its marks are the means around their 10% and 90% points. Its count includes its share of the bonds, so a formally empty shell has one too.", "Energies are from the valence-band top, and states are counted down to −12 eV, or −17 for K 3p, La 5d, Bi 6s, Bi 6p, Te 5s and Te 5p. A shell may have gaps between its marks, so its centre is a mean and needn't be a level. Weight in a distant band can pull a mark far out, and the centre too.", "The shares of the highest filled and the lowest empty state are means over any states that are degenerate with them. Those within 0.3 eV can differ, since a flatter band nearby can outweigh that state.", "The rest of the states lies in shells that aren't named, such as most elements' outer s, or in no orbital, as between the atoms. Most metals' empty p shells aren't projected on, so their neighbours' counts and shares take in part of that weight.", "The d shell of La is wide enough to take in part of the neighbours' states, so its weight in the filled states can be too high.", "The f shell of La is empty in the free atom, so its count is mixed in from other states, and its weight in the filled states depends much on the projection.", "r²SCAN puts the empty f levels of La too low, so their share of the lowest empty states can be too high.", "These states are calculated without spin–orbit coupling, which would split Bi 6p and Te 5p.", "The remaining notes are on the crystal's structure and ground state.", "Without spin–orbit coupling, the gap in r²SCAN+rVV10 of a compound of Pb, Bi or Po can be far wider than the real one, as it is in PbTe and Bi₂Te₃.", "With spin–orbit coupling a gap in r²SCAN+rVV10 is usually too narrow, so it needn't be nearer the real one than the gap without."], "structure": {"cell": {"a": 7.949, "b": 13.77, "c": 8.559, "beta": 108.06}, "sites": [["K", "2a", 0, 0, 0], ["K", "4g", 0, 0.3347, 0], ["La", "2d", 0, 0.5, 0.5], ["Bi", "4h", 0, 0.167, 0.5], ["Te", "4i", 0.2312, 0, 0.7168], ["Te", "8j", 0.243, 0.3294, 0.7171]], "relaxed_in": "r²SCAN+rVV10", "starting_structure": "a calculated one from the Alexandria database"}, "values": {"filled_shells": {"K 3p": {"electrons_per_atom": 6.0, "centre_eV": -13.41, "lower_mark_eV": -13.5, "upper_mark_eV": -13.4}, "La 5d": {"electrons_per_atom": 1.8, "centre_eV": null, "lower_mark_eV": null, "upper_mark_eV": -0.4}, "La 4f": {"electrons_per_atom": 0.2, "centre_eV": -0.51, "lower_mark_eV": -2.9, "upper_mark_eV": -0.1}, "Bi 6s": {"electrons_per_atom": 2.0, "centre_eV": -10.06, "lower_mark_eV": -11.7, "upper_mark_eV": -3.9}, "Bi 6p": {"electrons_per_atom": 2.5, "centre_eV": null, "lower_mark_eV": null, "upper_mark_eV": -1.6}, "Te 5s": {"electrons_per_atom": 1.8, "centre_eV": -9.64, "lower_mark_eV": -10.8, "upper_mark_eV": -8.1}, "Te 5p": {"electrons_per_atom": 4.7, "centre_eV": -1.13, "lower_mark_eV": -2.9, "upper_mark_eV": -0.2}}, "shares_within_0.3_eV_of_the_valence_band_top_percent": {"Te 5p": 89, "Bi 6s": 5, "La 5d": 2, "La 4f": 2, "Bi 6p": 1, "the rest": 2}, "shares_within_0.3_eV_of_the_conduction_band_bottom_percent": {"Bi 6p": 50, "Te 5p": 20, "La 5d": 10, "Te 5s": 6, "La 4f": 4, "the rest": 10}, "shares_of_the_highest_filled_state_percent": {"Te 5p": 87, "Bi 6s": 10, "La 4f": 2, "the rest": 2}, "shares_of_the_lowest_empty_state_percent": {"Bi 6p": 50, "Te 5p": 22, "Te 5s": 11, "La 4f": 4, "the rest": 14}}, "ground_state": {"method": "r²SCAN+rVV10", "program": "our DFT code", "energy_above_hull_meV_per_atom": 7, "magnetic_order": "none"}, "notes_on_the_results": {"notes": ["Part of La 5d lies far down, among the s bands, which pull its lower mark down to −8.5 eV, and can pull its centre too, which comes out at −1.93 eV, so neither is given as a value.", "Part of Bi 6p lies far down, among the s bands, which pull its lower mark down to −8.0 eV, and can pull its centre too, which comes out at −2.92 eV, so neither is given as a value.", "The highest energy at which K 3p holds most of the states is −13.33 eV, and the next band begins 1.35 eV above that."]}, "run_times": {"this_property": ["Our DFT code, r²SCAN+rVV10 single point with density of states (12 atoms, 48 k-points, 567-point k-mesh for the density of states): 37 s on 16 vCPUs (AMD EPYC)."]}}